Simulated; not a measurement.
{"formula": "Zr2Cu2Ga", "space_group": "Immm", "property": "electric field gradients and quadrupole couplings", "method": {"name": "r²SCAN", "program": "dft", "known_error": "In our tests on 74 crystals, none a known magnet or with a U, 83 quadrupole couplings lay typically 10% from the measured ones, but small ones can be far off, and in four salts with nearly degenerate d orbitals Fe's Mössbauer splittings were mostly 1.6 to 3 times too large."}, "notes": ["The gradients are for atoms at rest. Vzz is the tensor's principal value of largest size. A coupling is the size of eQVzz/h, for the isotope's tabulated quadrupole moment Q (Stone, IAEA, INDC(NDS)-0833, 2021).", "The gradients are those of the magnetic state, whose order, uneven filling of the orbitals or slight distortion can give a site a gradient or an asymmetry that the structure's symmetry forbids. Where it makes a site's atoms differ, the largest is given. An NQR line leaves out the hyperfine field of that order, which would split it.", "The remaining notes are on the crystal's structure and ground state.", "r²SCAN can give a metal moments that are too large, or that the real one lacks, and can choose the wrong order."], "caution": "Some of these results are doubtful; see the notes after them.", "structure": {"cell": {"a": 3.969, "b": 5.283, "c": 8.018}, "sites": [["Zr", "4i", 0, 0, 0.2989], ["Cu", "4g", 0, 0.2717, 0], ["Ga", "2b", 0, 0.5, 0.5]], "relaxed_in": "r²SCAN", "starting_structure": "a calculated one from the Alexandria database"}, "values": {"sites": {"Zr": {"Vzz_1e21_V_per_m2": -1.03, "asymmetry": 0.55, "isotope": "91Zr", "quadrupole_coupling_size_MHz": 4.4, "highest_NQR_line_MHz": 1.25}, "Cu": {"Vzz_1e21_V_per_m2": 2.17, "asymmetry": 0.4, "Vzz_axis": "along c", "isotope": "63Cu", "quadrupole_coupling_size_MHz": 11.5, "highest_NQR_line_MHz": 5.92}, "Ga": {"Vzz_1e21_V_per_m2": 2.33, "asymmetry": 0.2, "isotope": "69Ga", "quadrupole_coupling_size_MHz": 9.65, "highest_NQR_line_MHz": 4.86}}}, "ground_state": {"method": "r²SCAN", "program": "dft", "energy_above_hull_meV_per_atom": 85, "magnetic_order": "ferromagnetic", "kind_of_order_is_decided_in_this_method": false}, "notes_on_the_results": {"notes": ["By Löwdin's projections, Cu's d orbitals hold 9.65 electrons, and dxy + dx²−y² − (dxz + dyz)/2 − dz² is +0.01, with z along the axis of Vzz. These counts move charge from anions to cations, so they compare only between sites with like neighbours, and to about 0.03 electron. A positive imbalance makes Vzz more positive, but uneven p orbitals, which aren't counted, often outweigh it.", "At Zr and Ga, a coarser mesh of k-points may change the gradient by up to a quarter, or by 0.04 × 10²¹ V/m² where it is small.", "The remaining notes are on the crystal's structure and ground state.", "The magnetic order is undecided, since the lowest states are too close to rank with confidence."]}, "run_times": {"this_property": ["r²SCAN single point with electric field gradients, 2 runs (5 atoms, spin-polarised): 45 s (2,304 k-points) and 2.4 min (5,400 k-points) on 16 vCPUs (Intel Xeon).", "r²SCAN single point (5 atoms, 1,920 k-points, spin-polarised): 91 s on 16 vCPUs (Intel Xeon).", "Together these used 75 vCPU-minutes."]}}